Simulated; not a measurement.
{"formula": "NbRh5Zn2", "space_group": "I4/mmm", "property": "electric field gradients and quadrupole couplings", "method": {"name": "r²SCAN", "program": "dft", "known_error": "In our tests on 74 crystals, 83 quadrupole couplings of various elements lay typically 10% from the measured ones, and within 25% four times in five, though small ones can be far off."}, "notes": ["The gradients are for atoms at rest. Vzz is the tensor's principal value of largest size. A coupling is the size of eQVzz/h, for the isotope's tabulated quadrupole moment Q (Stone, IAEA, INDC(NDS)-0833, 2021). A site's number counts its element's sites in the structure's order."], "caution": "Some of these results are doubtful; see the notes after them.", "values": {"sites": {"Nb": {"Vzz_1e21_V_per_m2": -1.59, "asymmetry": 0.0, "Vzz_axis": "along c", "isotope": "93Nb", "quadrupole_coupling_size_MHz": 12.3, "highest_NQR_line_MHz": 2.05}, "Rh1": {"Vzz_1e21_V_per_m2": -4.24, "asymmetry": 0.0}, "Rh2": {"Vzz_1e21_V_per_m2": 3.7, "asymmetry": 1.0}, "Zn": {"Vzz_1e21_V_per_m2": -0.95, "asymmetry": 0.0, "isotope": "67Zn", "quadrupole_coupling_size_MHz": 2.81, "highest_NQR_line_MHz": 0.843}}}, "structure": {"cell": {"a": 3.983, "c": 14.037}, "sites": [["Nb", "2a", 0, 0, 0], ["Rh", "2b", 0, 0, 0.5], ["Rh", "8g", 0, 0.5, 0.1297], ["Zn", "4e", 0, 0, 0.2504]], "relaxed_in": "r²SCAN", "starting_structure": "a calculated one from the Alexandria database"}, "ground_state": {"method": "r²SCAN", "program": "dft", "energy_above_hull_meV_per_atom": 21, "magnetic_order": "none"}, "notes_on_the_results": {"notes": ["By Löwdin's projections, Nb's d orbitals hold 4.07 electrons, and dxy + dx²−y² − (dxz + dyz)/2 − dz² is −0.06, with z along the axis of Vzz. These counts move charge from anions to cations, so they compare only between sites with like neighbours, and to about 0.03 electron. A positive imbalance makes Vzz more positive, but uneven p orbitals, which aren't counted, often outweigh it.", "At Rh1, Rh2 and Zn, a coarser mesh of k-points may change the gradient by up to a quarter, or by 0.04 × 10²¹ V/m² where it is small.", "Where the asymmetry is near 1, Vzz's sign and axis say little."]}, "run_times": {"this_property": ["r²SCAN single point with electric field gradients (8 atoms, 3,888 k-points): 17 s on 16 vCPUs (AMD EPYC).", "r²SCAN single point with electric field gradients (8 atoms, 1,728 k-points): 32 s on 4 vCPUs (AMD EPYC).", "r²SCAN single point (8 atoms, 800 k-points): 24 s on 4 vCPUs (AMD EPYC).", "Together these used 8.3 vCPU-minutes."]}}